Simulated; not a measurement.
{"formula": "V2MoO8", "space_group": "Cm", "property": "Bader charges", "method": {"name": "r²SCAN+rVV10, with Bader's analysis of the density", "program": "our DFT code", "known_error": "In our tests on over 100 crystals, our DFT code's and VASP's mean charges of an element differed by 0.01 e in the median, and by about 0.3 e at most, in perchlorates, where our DFT code's match a calculation with all the electrons."}, "notes": ["Sites are numbered by element in the order of the structure's list, and are given only where an element's atoms differ by 0.05 e or more.", "A Bader charge is not an oxidation state: in a salt it's usually smaller, and in an alloy it also counts how the atoms share the space.", "Our own script averages the atoms' charges, and gives any maximum of the density on a bond between two like atoms of a non-metal or metalloid to those atoms.", "The remaining notes are on the crystal's structure and ground state.", "The gap in r²SCAN+rVV10 is typically 20 to 30% too narrow, by our tests."], "values": {"mean_charges_e": {"V": 2.33, "Mo": 2.9, "O": -0.94}, "charges_of_unlike_sites_e": {"O1": -0.75, "O2": -1.0, "O3": -0.85, "O4": -1.0, "O5": -0.75, "O6": -1.1, "O7": -1.01, "O8": -1.1}, "mean_basin_volumes_Å3": {"V": 6.7, "Mo": 8.9, "O": 14.5}}, "structure": {"cell": {"a": 18.887, "b": 3.633, "c": 4.149, "beta": 89.89}, "sites": [["V", "2a", 0, 0, 0], ["V", "2a", 0.3788, 0, 0.7864], ["Mo", "2a", 0.1889, 0, 0.8064], ["O", "2a", 0.0019, 0, 0.3804], ["O", "2a", 0.0907, 0, 0.891], ["O", "2a", 0.1891, 0, 0.3983], ["O", "2a", 0.2881, 0, 0.8865], ["O", "2a", 0.3781, 0, 0.4059], ["O", "2a", 0.4812, 0, 0.9015], ["O", "2a", 0.6897, 0, 0.9081], ["O", "2a", 0.8983, 0, 0.8864]], "relaxed_in": "r²SCAN+rVV10", "starting_structure": "a calculated one from the Alexandria database"}, "ground_state": {"method": "r²SCAN+rVV10", "program": "our DFT code", "energy_above_hull_meV_per_atom": 27, "magnetic_order": "none"}, "notes_on_the_results": {"notes": ["The basins leave out 3% of the cell, where the density is under 0.001 electrons per bohr³."]}, "run_times": {"this_property": ["Our DFT code, r²SCAN+rVV10 single point with Bader charges (11 atoms, 240 k-points): 39 s on 4 vCPUs (AMD EPYC)."]}}